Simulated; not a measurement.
{"fragment": "SiF4", "formula": "SiF4", "face": "NbSi₂(10-12)", "about": "Part of a network of reactions for the thermal atomic layer deposition of NbSi2 on itself. The slab was cut from the crystal at rev-vdW-DF2's lattice (a = 4.810, c = 6.607 Å), and is 7.6 Å thick, with its lowest 52% of atoms held and Si outermost. In rev-vdW-DF2 it had the lowest surface energy, by only 1 to 3%, of 24 endings of 6 low-index faces that aren't polar, each in its smallest cell, at chemical potentials midway between those of the film's equilibria with its two neighbouring solids. In rev-vdW-DF2's tests of this slab with Cl, CO and an adatom, a finer k-mesh than the energies' moved an energy of adsorption by up to 0.006 eV (0.5%), a wider cell (where the site was the same) by 0.01 eV (1.0%), and more held layers by 0.03 eV (2.5%), where the percentages are of those energies' mean size.", "method": "Plane-wave PAW DFT. rev-vdW-DF2 made the structures and vibrations, from starts that learned potentials proposed, and r²SCAN+rVV10, optB88-vdW and RPBE are single points on those structures. optB88-vdW is close kin to rev-vdW-DF2, so their agreement shows little, and RPBE has no dispersion, so it binds large fragments too weakly. A star marks what is adsorbed. Each fragment is alone in its cell on a clean face, where a film that grows is crowded and rough. Energies are electronic, with no zero-point energy unless they say so. The slab is Nb27Si60, with its lowest 45 atoms held, in a cell of 1.53 nm² by 25 Å, with a dipole correction. Its k-mesh is 2×2 shifted for structures and 3×3 shifted for energies, which are extrapolated from a Gaussian smearing of 0.2 eV. Each energy had a search for lower electronic states. rev-vdW-DF2's also tested for a magnet, and the other methods have spin only where it found one. Free molecules and solids were relaxed in rev-vdW-DF2 too, in cells and meshes of their own, and each method has one cutoff for them and the slab. Atoms count as bonded within 1.22 times the sum of their covalent radii plus 0.1 Å, and hollows of different stacking aren't told apart. Wavenumbers are with the slab held still, so by the reduced mass the stretch of a bond to one of its atoms is too low, by up to about half where that atom is much the lighter.", "search": "The learned potential PET-MAD relaxed 64 starts, which were made by bringing the free molecule down onto the face, so a form that lies behind a barrier isn't among them. It then tried 32 changes to the lowest. Another learned potential relaxed 96 more starts. DFT relaxed 5 of the proposed structures.", "known_errors": ["Against 9 binding energies of H, O and small molecules on Ru, Rh and Ir, derived from measurements, the mean absolute error was 0.33 eV (29% of the mean size) in rev-vdW-DF2, 0.49 (43%) in r²SCAN+rVV10, 0.33 (29%) in optB88-vdW and 0.29 (25%) in RPBE. In rev-vdW-DF2, all of them were too strong. RPBE's error is mostly that of NH₃ and two alkanes, which it binds too weakly or not at all. In rev-vdW-DF2, 7 differences between them of over 0.2 eV (0.61 on average) were 25% off, and 100% had the right sign. So rev-vdW-DF2 missed our pass mark (0.2 eV and 25%, with differences under 50% off and 85% right in sign). Trends between faces are barely tested. No measured case had a halogen, a precursor or a large ligand, or was on Mo or a compound.", "A random 75 early fragments were searched again, about three times as hard and from another seed. In rev-vdW-DF2 that found a state over 0.1 eV lower (3% of a mean formation energy) in 6 of them, by at most 0.8 eV. The larger ones among them had had about 50 to 65 starts on PET-MAD, where later ones have 112."], "adsorption_energy_eV": {"reaction": "SiF4(g) → SiF4*", "rev-vdW-DF2": -0.22, "r²SCAN+rVV10": -0.26, "optB88-vdW": -0.3, "RPBE": 0.08, "range": "0.38 eV, 177% of their mean size (0.08 eV without RPBE)", "signs": "differ, but only by RPBE's"}, "formation_energy_eV": {"reaction": "4 HF(g) + SiH4(g) → SiF4* + 4 H2(g)", "rev-vdW-DF2": -5.38, "r²SCAN+rVV10": -5.8, "optB88-vdW": -5.66, "RPBE": -4.55, "range": "1.25 eV, 23% of their mean size (0.42 eV without RPBE)", "signs": "agree"}, "desorption": {"about": "Whole, by detailed balance with an ideal gas, assuming that every collision sticks with no barrier, on 15 sites a nm². It may react sooner. The adsorbate's atoms vibrate harmonically on a rigid slab, with imaginary modes and those under 50 cm⁻¹ raised to that, which understates the entropy of what is loosely bound.", "°C": [200, 300, 400], "rev-vdW-DF2_zero_point_change_on_adsorbing_eV": 0.02, "free_energy_of_adsorption_at_10_Pa_eV": {"rev-vdW-DF2": [0.85, 1.06, 1.26], "r²SCAN+rVV10": [0.81, 1.02, 1.22], "optB88-vdW": [0.77, 0.98, 1.19]}, "log10_rate_constant_per_s": {"rev-vdW-DF2": [12.9, 13.2, 13.3], "r²SCAN+rVV10": [12.5, 12.8, 13.0], "optB88-vdW": [12.1, 12.5, 12.7], "range": [0.8, 0.7, 0.6]}, "unbound_at_this_structure_or_too_weakly_bound_for_a_rate_in": ["RPBE"]}, "in_rev-vdW-DF2": {"bonded": "no bond to the slab", "bonds_to_the_slab_Å": "none, and the nearest contact is 3.49 Å", "own_bonds_Å": {"F1–Si2": 1.57, "Si2–F3": 1.57, "Si2–F4": 1.58, "Si2–F5": 1.57}, "bader_charge_e": -0.06, "bader_charges_e": {"F1": -0.85, "Si2": 3.31, "F3": -0.83, "F4": -0.85, "F5": -0.85}, "work_function_eV": {"clean": 4.98, "with_it": 4.95}, "largest_move_of_a_slab_atom_Å": 0.01, "wavenumbers_cm-1": "13 17 25 31 35 36 248 250 359 364 365 753 971 976 982", "poses_and_their_eV_above_it_on_the_structures_mesh": [["no bond to the slab", 0.0], ["no bond to the slab", 0.02]], "structure_Å": "F1 0.00 0.00 2.64; Si2 -0.46 -1.41 3.17; F3 -0.46 -1.39 4.75; F4 -1.91 -1.72 2.66; F5 0.54 -2.52 2.67"}, "run_times": ["a search for a fragment's poses with the learned potential PET-MAD (92 atoms): 223 s on 16 vCPUs (AMD EPYC).", "relaxations with a learned potential, and not DFT (92 atoms): 11 s on one shared H100.", "rev-vdW-DF2 relaxation of a slab, 6 runs (87 to 92 atoms): 33 to 249 s each on 16 vCPUs (AMD EPYC).", "rev-vdW-DF2 single point on a slab, with a search for lower electronic states, 3 runs (87 to 92 atoms): 16 to 235 s each on 16 vCPUs (AMD EPYC).", "r²SCAN+rVV10 single point on a slab, with a search for lower electronic states, 2 runs (87 to 92 atoms): 89 to 100 s each on 16 vCPUs (AMD EPYC).", "optB88-vdW single point on a slab, with a search for lower electronic states, 2 runs (87 to 92 atoms): 33 to 48 s each on 16 vCPUs (AMD EPYC).", "RPBE single point on a slab, with a search for lower electronic states, 2 runs (87 to 92 atoms): 24 to 31 s each on 16 vCPUs (AMD EPYC).", "rev-vdW-DF2 force constants of an adsorbate by finite differences in the DFT code (92 atoms): 309 s on 16 vCPUs (AMD EPYC)."]}